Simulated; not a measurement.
{"formula": "SrNiOS", "space_group": "P4/nmm", "property": "phonon spectrum", "method": {"name": "harmonic phonons by finite displacements in r²SCAN", "program": "The DFT code for the forces and phonopy 4.13 for the dynamical matrices, with our own scripts for the force constants, their interpolation and the sums", "known_error": "In our tests of r²SCAN on magnetic insulators, mostly with a U, the highest optical frequency at Γ, without any longitudinal shift, was typically 1% from the measured one and at worst 35% (17 crystals), and the entropy, which lacks the spins' part, up to 22% too low (4). Those tests had phonopy's usual interpolation, and not this one, which hasn't been tested against measurement. It's least sure for the softest sound waves, which it can make too stiff or too soft, and so for the displacements, above all in layers, chains or molecules."}, "notes": ["The force constants are from frozen waves at 6 distinct wavevectors, on a superlattice that is at least 8 Å across.", "Its magnetic state has less symmetry than its space group, as has any distortion that comes with it, which can split modes, and where it makes two kinds of one named point, the softer is listed.", "The LO–TO splitting is from Born charges and ε∞ found by perturbation theory with PBEsol+U, on the crystal as relaxed in PBEsol+U, with a U of 6.2 eV on Ni, so the longitudinal modes and the highest frequency are less sure than the rest.", "The optical frequencies at Γ are without the shift of the longitudinal modes.", "On a superlattice under 10 Å across the displacements may be off by 5% or more, since it has few of the long waves on which they rest.", "The sums over the modes are given whether or not the crystal survives to each temperature, and leave out anharmonicity, thermal expansion and the spins' part.", "An instability between the calculated wavevectors could be missed, as could a weak one to a uniform strain.", "The Debye temperature is that of a Debye spectrum with the same mean frequency, and can lie far from the usual one, which rests on the sound waves.", "The remaining notes are on the crystal's structure and ground state.", "r²SCAN can choose the wrong magnetic order, or give one to a crystal that really has none."], "caution": "The crystal's structure or ground state is in some doubt; see the notes after the results.", "structure": {"origin_choice": 2, "cell": {"a": 4.04, "c": 8.425}, "sites": [["Sr", "2c", 0.25, 0.25, 0.2977], ["Ni", "2c", 0.25, 0.25, 0.9361], ["O", "2a", 0.75, 0.25, 0], ["S", "2c", 0.25, 0.25, 0.6596]], "relaxed_in": "r²SCAN", "starting_structure": "a calculated one from the Open Quantum Materials Database"}, "values": {"has_imaginary_modes": false, "highest_frequency_cm-1": 487, "optical_frequencies_at_gamma_cm-1": [53, 55, 56, 57, 88, 109, 181, 186, 189, 201, 252, 253, 255, 259, 287, 288, 312, 316, 327, 384, 400], "highest_longitudinal_frequency_at_gamma_cm-1": 429, "frequencies_at_zone_boundary_cm-1": {"Z": [22, 25, 39, 39, 63, 63, 85, 102, 138, 182, 186, 186, 201, 252, 255, 255, 256, 289, 307, 312, 323, 345, 384, 400], "M": [34, 47, 59, 62, 111, 112, 133, 137, 177, 179, 208, 214, 217, 234, 255, 255, 272, 274, 276, 278, 292, 294, 477, 487], "X": [63, 63, 114, 114, 128, 128, 152, 152, 170, 170, 199, 199, 241, 241, 247, 247, 288, 288, 301, 301, 334, 334, 426, 426], "A": [68, 75, 76, 77, 96, 96, 134, 137, 166, 168, 208, 214, 217, 234, 254, 255, 270, 272, 278, 280, 295, 296, 477, 486], "R": [72, 72, 107, 107, 126, 126, 153, 153, 169, 169, 204, 204, 241, 241, 247, 247, 280, 280, 307, 307, 334, 334, 426, 426]}, "dispersion_cm-1": {"(ζ, 0, 0)": {"ζ = 0": [0, 0, 0, 53, 55, 57, 59, 88, 109, 181, 186, 189, 201, 253, 255, 259, 272, 287, 300, 316, 327, 384, 400, 422], "ζ = 1/8*": [19, 48, 57, 69, 71, 76, 81, 93, 107, 182, 187, 190, 204, 251, 254, 257, 274, 287, 301, 316, 323, 383, 400, 425], "ζ = 1/4*": [38, 82, 86, 91, 97, 99, 109, 129, 129, 177, 182, 201, 216, 247, 249, 254, 278, 289, 306, 313, 314, 372, 406, 430], "ζ = 3/8*": [53, 72, 98, 118, 119, 125, 128, 157, 160, 168, 186, 206, 234, 243, 244, 250, 281, 293, 301, 308, 317, 354, 416, 431], "ζ = 1/2": [63, 63, 114, 114, 128, 128, 152, 152, 170, 170, 199, 199, 241, 241, 247, 247, 288, 288, 301, 301, 334, 334, 426, 426]}, "(ζ, ζ, 0)": {"ζ = 0": [0, 0, 0, 53, 55, 57, 58, 88, 109, 181, 186, 189, 201, 252, 255, 259, 272, 287, 312, 316, 327, 384, 400, 414], "ζ = 1/8*": [27, 36, 72, 74, 83, 86, 103, 108, 113, 183, 187, 193, 205, 248, 257, 261, 272, 288, 303, 314, 318, 367, 413, 425], "ζ = 1/4*": [46, 55, 77, 89, 96, 103, 149, 154, 170, 173, 195, 211, 219, 235, 262, 268, 270, 284, 291, 292, 305, 319, 444, 451], "ζ = 3/8*": [52, 54, 65, 81, 108, 127, 138, 139, 167, 176, 212, 232, 238, 244, 249, 253, 270, 272, 274, 276, 294, 296, 471, 474], "ζ = 1/2": [34, 47, 59, 62, 111, 112, 133, 137, 177, 179, 208, 214, 217, 234, 255, 255, 272, 274, 276, 278, 292, 294, 477, 487]}, "(0, 0, ζ)": {"ζ = 0": [0, 0, 0, 53, 55, 56, 57, 109, 157, 181, 186, 189, 201, 252, 253, 255, 259, 288, 312, 312, 316, 359, 384, 400], "ζ = 1/8*": [8, 8, 26, 50, 52, 59, 59, 110, 154, 181, 186, 189, 201, 252, 253, 255, 258, 288, 311, 312, 317, 357, 384, 400], "ζ = 1/4*": [15, 16, 46, 47, 50, 61, 61, 111, 146, 182, 186, 188, 201, 252, 253, 255, 258, 288, 309, 312, 320, 352, 384, 400], "ζ = 3/8*": [20, 22, 42, 42, 62, 63, 72, 108, 140, 182, 186, 187, 201, 252, 254, 255, 257, 289, 307, 312, 322, 347, 384, 400], "ζ = 1/2": [22, 25, 39, 39, 63, 63, 85, 102, 138, 182, 186, 186, 201, 252, 255, 255, 256, 289, 307, 312, 323, 345, 384, 400]}}, "density_of_states": {"bin_width_cm-1": 25, "percent_of_modes": [0, 1, 9, 9, 7, 6, 8, 4, 7, 9, 10, 12, 6, 2, 1, 1, 2, 3, 2, 1]}, "mean_frequency_cm-1": 215, "mean_frequency_by_element_cm-1": {"Sr": 121, "Ni": 185, "O": 307, "S": 247}, "debye_temperature_of_the_mean_frequency_K": 412, "widest_gap_cm-1": 0, "zero_point_energy_meV_per_atom": 39.9, "vibrational_free_energy_meV_per_atom": {"50 K": 40, "100 K": 36, "200 K": 21, "298 K": -5, "600 K": -124, "1000 K": -341}, "vibrational_entropy_J_per_K_mol_atoms": {"50 K": 2.8, "100 K": 9.0, "200 K": 20.6, "298 K": 29.1, "600 K": 45.6, "1000 K": 58.1}, "isochoric_heat_capacity_J_per_K_mol_atoms": {"50 K": 5.5, "100 K": 12.8, "200 K": 20.1, "298 K": 22.5, "600 K": 24.3, "1000 K": 24.7}, "isochoric_specific_heat_at_298_K_J_per_g_K": 0.462, "mean_on_site_force_constant_N_per_m": {"Sr": 96, "Ni": 138, "O": 101, "S": 123}, "rms_displacement_along_one_axis_at_298_K_Å": {"Sr": 0.107, "Ni": 0.088, "O": 0.113, "S": 0.091}, "rms_displacement_along_one_axis_at_0_K_Å": {"Sr": 0.045, "Ni": 0.044, "O": 0.066, "S": 0.05}, "rms_displacement_by_axis_at_298_K_Å": {"Sr": {"c": 0.132, "perpendicular to c": 0.091}, "Ni": {"c": 0.089, "perpendicular to c": 0.088}, "O": {"c": 0.15, "perpendicular to c": 0.089}, "S": {"c": 0.094, "perpendicular to c": 0.09}}}, "ground_state": {"method": "r²SCAN", "program": "dft", "energy_above_hull_meV_per_atom": 210, "magnetic_order": "antiferromagnetic"}, "notes_on_the_results": {"notes": ["For the interpolation, each force constant, apart from the dipoles' part, which is summed by Ewald's method, is shared among its pair's periodic images, with weights that fall as the seventh power of their distance, and the shares are then adjusted to meet Born and Huang's conditions of rotational invariance and zero stress. That leaves the modes at the superlattice's own wavevectors as they were calculated.", "The zone's boundary is listed only where a wave doubles the cell. The softest mode there has 74% of its kinetic energy on Sr and 24% on S, and moves the atoms mostly perpendicular to c.", "The spectrum has no gap wider than 6 cm⁻¹.", "The forces are those of its calculated antiferromagnetic order at 0 K.", "The dispersion's lines are in the reciprocal axes of the conventional cell, and run from Γ up to the wave that doubles the primitive cell. A point with * is interpolated, which is least sure for the lowest branches, and can make a real mode imaginary, or an imaginary one real. At ζ = 0 the longitudinal modes have their shift for that direction. On a superlattice under 10 Å across, a low mode with * can be off by half or more, as one was in our test of HfVGe. The moments make some equivalent directions unlike. Each line is only one of those, and its indices don't say which.", "The remaining notes are on the crystal's structure and ground state.", "Without a U, the gap in r²SCAN of a compound with moments on an open d shell can be several times too narrow."]}, "run_times": {"this_property": ["r²SCAN single point, 35 runs (spin-polarised): from 9 s (16 atoms, 192 k-points) to 1.8 min (32 atoms, 96 k-points) on 16 vCPUs, summing to 36 min.", "PBEsol+U single point, 2 runs (16 atoms, spin-polarised): 6 s (36 k-points) and 39 s (150 k-points) on 4 vCPUs.", "PBEsol+U relaxation (16 atoms, 36 k-points, spin-polarised, 5 steps): 11 s on 4 vCPUs (AMD EPYC).", "PBEsol+U single point with band energies, 2 runs (16 atoms, 150 k-points, spin-polarised): 11 s (bands at 11 k-points) and 41 s (bands at 72 k-points) on 16 vCPUs (Intel Xeon).", "PBEsol+U DFPT permittivity and Born charges with their ground state (16 atoms, 72 k-points, further k-points of its own for the field's response, spin-polarised): 2.2 min on 16 vCPUs (Intel Xeon).", "phonopy, phonon spectrum and thermal properties from given force constants (8 atoms): 2 s on 4 vCPUs (Intel Xeon).", "phonopy, phonon spectrum and thermal properties from given force constants (8 atoms): 8 s on 1 vCPU (Intel Xeon).", "phonopy, phonon density of states from given force constants (8 atoms): 3 s on 1 vCPU (Intel Xeon).", "phonopy, phonon dispersion from given force constants (8 atoms): 1 s on 1 vCPU (Intel Xeon).", "Together these used 10 vCPU-hours."]}}